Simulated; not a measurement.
{"material": "amorphous SiO₂/largely crystalline HfO₂ with an oxide layer of Pm", "family": "dipole layers between amorphous silica and largely crystalline hafnia", "design": {"dopant": "Pm", "codopant": null, "share": 50}, "added_cations_1e14_per_cm2": {"Pm": 7.26}, "method": "Learned potentials made this structure. NEP89 quenched the two films, and PET-MAD relaxed them, and then, with every mass set to 25 u, melted the middle of the stack at 5000 K, held it at 3200 K for 4.5 ps, cooled it to 1400 K in 9 ps and then to 100 K, and relaxed it. r²SCAN in our DFT code at 500 eV (PAW, Γ point, dipole correction) then relaxed it for up to 12 steps, towards 0.12 eV/Å. Atoms tagged 0 stayed where the potentials put them, and those tagged 2 moved as one body. The undoped stacks' and crystalline oxides' values were calculated beforehand in our DFT code, with the same PAW files. A threshold shift is the vacuum step of a blank, which is the same stack with a layer of HfO₂, less this stack's. The learned potential is poor for open 4f shells, so it melted La in place of Pm, and only the DFT relaxation tells the two apart. There Pm is trivalent, with its 4f electrons held in the core, so their levels are left out of the gap.", "check_against_measurements": "This method missed its check: for six elements, differences between mean shifts were 0.32 V off, where 0.25 was allowed and predicting no change gives 0.44. That supports a large change's direction, and not its size. The other quantities are unchecked. No measured shift was compared for Pm.", "limits": "There is no silicon channel, gate metal or fixed charge, and the layer was put at the interface by hand. The potentials have no explicit long-range electrostatics. PET-MAD's energies favour large dipoles more than r²SCAN's do, so it probably exaggerates differences between layers. The slab's free faces can set its gap. The melt's height is fixed by an assumed volume for each oxide, which the added thickness mostly repeats.", "note": "This is one small glass. Its step scatters from glass to glass by 0.6 to 1.2 V, depending on the layer, so only the mean of many is a prediction. A state's shares are as our DFT code divides it among the atoms, and another division would give other shares.", "caution": "Some of these results are doubtful; see the notes after them.", "zero_of_the_shifts": "The blank only adds HfO₂ to HfO₂, which should shift nothing, yet its vacuum step lies 0.26 ± 0.05 V from that of the stack with no layer, for an unknown cause. So the zero of these shifts is unsure by about that much, and those from the blank were mostly more negative than the measured ones.", "threshold_shift_of_all_cells_V": {"mean": -0.532, "standard_error": 0.08, "cells": 127, "mean_from_the_stack_with_no_layer": -0.267}, "r2SCAN": {"vacuum_step_hafnia_less_silica_eV": -0.532, "slab_gap_eV": 4.25, "highest_filled_state_shares": {"O": 0.95, "Si": 0.01, "Hf": 0.03, "Pm": 0.01}, "lowest_empty_state_shares": {"O": 0.57, "Si": 0.17, "Hf": 0.03, "Pm": 0.24}, "threshold_shift_V": -1.076, "largest_force_left_eV_per_angstrom": 0.106, "dopants": {"Pm": {"effective_coordination_number": 5.81, "oxygen_bond_angstrom": 2.397, "share_of_its_oxygens_on_Si": 0.58, "share_of_its_oxygens_on_Hf": 0.55}}, "Si_O_Si_bridges": 38, "oxygens_on_one_Si": 20, "O_O_bonds": 0}, "structure_from_the_learned_potentials": {"cell_angstrom": [10.5, 10.5, 29.0], "elements": "O O O Si O Si O Si O O O Si Si O Si O Si O O Si O O O Si Si O O O Si Si O Si O Si O Si O Si O Si O O Si O Si O O O O Si O O O O O O O O O O Si O Si O Si O O O O O Si O Hf Hf O Hf O O O O O O Hf O Hf Hf O Hf O Hf O O O O O Hf Hf Hf O O Hf O Hf O O O O Hf Hf O O O Hf O O O Hf O O Hf O O O Hf O O O O O O Hf O Hf O O O Hf O O Hf O O Hf O Pm O O Pm O Pm O O Pm O Pm O O O O O Pm Pm O Pm", "tags": "11101001101000111110100100000011100101010110010010110101001111001000111022211212212212111122111211121212112121212212112221222121211121221212122111111111111111111111", "positions_angstrom": [[2.926, 5.573, 9.871], [7.117, 10.422, 13.941], [4.64, 0.331, 9.745], [3.048, 6.274, 8.349], [6.108, 6.292, 10.007], [3.704, 4.766, 5.884], [3.866, 1.414, 7.394], [7.82, 10.488, 12.47], [10.239, 7.098, 11.238], [5.513, 8.206, 5.269], [8.989, 6.912, 14.501], [8.765, 9.824, 6.202], [5.03, 0.634, 8.211], [2.208, 0.648, 5.445], [10.151, 8.706, 11.352], [6.65, 0.021, 11.376], [5.692, 7.378, 8.896], [8.732, 1.314, 12.517], [8.868, 1.786, 9.575], [8.962, 6.721, 6.393], [9.0, 5.042, 16.543], [8.94, 5.704, 7.673], [10.147, 10.12, 5.357], [3.752, 4.267, 10.736], [7.987, 1.631, 8.188], [7.657, 6.452, 5.422], [0.04, 3.918, 8.83], [5.44, 9.821, 7.319], [5.764, 9.775, 5.712], [8.961, 4.293, 8.469], [0.923, 9.068, 12.334], [5.416, 9.705, 10.7], [0.898, 1.261, 9.408], [3.611, 1.467, 5.794], [2.461, 5.691, 5.281], [8.853, 6.618, 16.124], [8.666, 0.412, 7.391], [2.623, 2.407, 16.789], [1.766, 6.825, 7.528], [0.941, 10.093, 9.084], [6.324, 6.992, 7.466], [7.986, 4.463, 9.765], [5.739, 0.624, 14.581], [6.371, 1.542, 8.261], [6.106, 6.777, 5.861], [4.122, 2.35, 17.468], [8.414, 3.063, 7.539], [5.112, 5.533, 5.458], [10.132, 9.451, 9.875], [1.471, 6.856, 5.919], [6.154, 8.73, 9.636], [2.187, 9.583, 9.927], [4.819, 0.511, 5.117], [7.584, 7.429, 16.714], [8.879, 8.308, 6.798], [5.263, 3.926, 10.12], [3.632, 4.993, 7.504], [3.628, 3.132, 5.471], [4.297, 9.154, 11.694], [10.423, 2.961, 11.321], [10.138, 2.137, 12.752], [6.91, 2.527, 18.07], [1.202, 9.896, 5.864], [1.726, 8.403, 5.384], [6.575, 4.824, 10.524], [1.096, 9.805, 7.468], [4.09, 7.516, 8.547], [7.354, 10.024, 5.385], [4.214, 0.867, 19.681], [2.942, 2.903, 10.813], [10.362, 2.481, 9.76], [10.402, 6.494, 5.651], [4.093, 9.485, 23.449], [9.35, 9.48, 23.461], [5.24, 0.732, 23.883], [3.1, 9.581, 19.66], [1.728, 4.224, 20.215], [0.314, 2.48, 22.064], [6.891, 9.679, 18.187], [5.565, 5.984, 22.064], [5.236, 4.235, 23.878], [2.071, 8.493, 15.23], [4.089, 5.982, 23.448], [8.096, 2.48, 21.878], [3.195, 9.794, 16.14], [1.431, 0.732, 22.346], [4.536, 10.053, 14.698], [0.561, 7.779, 18.433], [9.559, 2.38, 17.942], [7.963, 5.81, 19.826], [0.316, 9.482, 22.066], [8.091, 5.984, 21.877], [1.664, 0.618, 20.176], [2.408, 1.092, 15.893], [6.858, 4.131, 20.341], [1.426, 7.731, 22.342], [8.171, 2.558, 19.709], [3.057, 2.617, 19.758], [9.71, 6.543, 19.088], [2.8, 0.737, 23.822], [5.534, 3.91, 13.554], [10.493, 7.726, 23.876], [3.14, 6.048, 19.746], [5.235, 7.732, 23.88], [9.283, 4.192, 19.837], [10.06, 0.271, 16.393], [8.054, 0.732, 23.84], [5.72, 0.856, 18.207], [4.09, 2.482, 23.451], [1.825, 9.548, 18.004], [2.839, 5.978, 21.859], [4.39, 4.691, 14.93], [1.427, 4.23, 22.344], [2.845, 9.493, 21.861], [2.081, 3.829, 16.299], [5.571, 9.485, 22.069], [0.171, 0.643, 18.361], [6.872, 3.817, 15.003], [2.796, 4.233, 23.817], [9.348, 2.478, 23.461], [0.311, 5.979, 22.061], [7.206, 7.802, 20.174], [8.05, 7.733, 23.834], [6.681, 4.233, 22.36], [10.493, 4.229, 23.878], [6.818, 0.799, 20.157], [2.843, 2.48, 21.86], [8.828, 9.211, 12.252], [2.797, 7.734, 23.811], [9.35, 0.863, 19.912], [8.102, 9.655, 19.796], [4.083, 4.325, 19.277], [9.345, 5.978, 23.46], [1.726, 7.828, 20.19], [8.05, 4.231, 23.834], [8.1, 9.49, 21.878], [5.886, 7.768, 17.916], [10.497, 0.729, 23.881], [1.991, 6.241, 18.084], [6.685, 0.733, 22.363], [0.857, 1.157, 13.036], [5.57, 2.482, 22.07], [6.68, 7.733, 22.361], [4.416, 9.671, 17.744], [5.544, 4.418, 17.038], [1.392, 6.156, 13.421], [10.323, 7.372, 16.54], [2.647, 0.731, 11.574], [9.81, 3.239, 13.88], [8.474, 2.356, 15.872], [9.778, 9.274, 18.759], [4.282, 7.732, 19.528], [2.455, 7.291, 11.809], [1.72, 2.201, 18.195], [0.273, 4.422, 18.154], [6.895, 4.709, 12.114], [5.274, 1.89, 13.623], [4.586, 6.884, 16.729], [6.459, 5.931, 18.501], [6.221, 1.055, 16.072], [10.389, 9.16, 14.766], [2.604, 6.045, 15.5], [4.035, 4.964, 12.178], [9.668, 5.47, 12.891]]}, "structure_after_r2SCAN": {"cell_angstrom": [10.5, 10.5, 29.0], "elements": "O O O Si O Si O Si O O O Si Si O Si O Si O O Si O O O Si Si O O O Si Si O Si O Si O Si O Si O Si O O Si O Si O O O O Si O O O O O O O O O O Si O Si O Si O O O O O Si O Hf Hf O Hf O O O O O O Hf O Hf Hf O Hf O Hf O O O O O Hf Hf Hf O O Hf O Hf O O O O Hf Hf O O O Hf O O O Hf O O Hf O O O Hf O O O O O O Hf O Hf O O O Hf O O Hf O O Hf O Pm O O Pm O Pm O O Pm O Pm O O O O O Pm Pm O Pm", "tags": "11101001101000111110100100000011100101010110010010110101001111001000111022211212212212111122111211121212112121212212112221222121211121221212122111111111111111111111", "positions_angstrom": [[2.887, 5.624, 9.87], [7.219, 10.745, 13.829], [4.583, 0.398, 9.739], [3.048, 6.274, 8.349], [6.172, 6.396, 9.973], [3.704, 4.766, 5.884], [3.866, 1.414, 7.394], [7.862, 10.763, 12.34], [10.282, 7.237, 11.293], [5.513, 8.206, 5.269], [9.211, 7.801, 14.108], [8.765, 9.824, 6.202], [5.03, 0.634, 8.211], [2.208, 0.648, 5.445], [10.168, 8.841, 11.28], [6.624, 0.176, 11.312], [5.697, 7.449, 8.878], [8.735, 1.62, 12.395], [8.922, 1.768, 9.552], [8.962, 6.721, 6.393], [9.502, 5.918, 15.881], [8.94, 5.704, 7.673], [10.147, 10.12, 5.357], [3.769, 4.348, 10.764], [7.987, 1.631, 8.188], [7.657, 6.452, 5.422], [0.04, 3.918, 8.83], [5.44, 9.821, 7.319], [5.764, 9.775, 5.712], [8.961, 4.293, 8.469], [0.997, 9.325, 12.128], [5.397, 9.807, 10.7], [0.968, 1.257, 9.434], [3.611, 1.467, 5.794], [2.461, 5.691, 5.281], [9.069, 7.495, 15.716], [8.666, 0.412, 7.391], [2.747, 3.159, 16.4], [1.766, 6.825, 7.528], [0.979, 10.09, 9.055], [6.324, 6.992, 7.466], [7.959, 4.445, 9.724], [5.9, 1.106, 14.356], [6.371, 1.542, 8.261], [6.106, 6.777, 5.861], [4.24, 3.139, 17.121], [8.414, 3.063, 7.539], [5.112, 5.533, 5.458], [10.146, 9.452, 9.747], [1.471, 6.856, 5.919], [6.107, 8.82, 9.628], [2.239, 9.556, 9.858], [4.819, 0.511, 5.117], [7.716, 8.113, 16.314], [8.879, 8.308, 6.798], [5.271, 4.043, 10.114], [3.632, 4.993, 7.504], [3.628, 3.132, 5.471], [4.256, 9.255, 11.678], [10.556, 3.055, 11.226], [10.169, 2.382, 12.668], [7.043, 3.246, 17.68], [1.202, 9.896, 5.864], [1.726, 8.403, 5.384], [6.604, 4.928, 10.486], [1.096, 9.805, 7.468], [4.09, 7.516, 8.547], [7.354, 10.024, 5.385], [4.326, 1.648, 19.349], [2.987, 2.966, 10.877], [10.403, 2.491, 9.724], [10.402, 6.494, 5.651], [4.236, 10.26, 23.034], [9.493, 10.255, 23.046], [5.383, 1.507, 23.468], [3.233, 10.348, 19.279], [1.854, 5.0, 19.776], [0.457, 3.255, 21.649], [7.031, 10.405, 17.812], [5.708, 6.759, 21.648], [5.379, 5.01, 23.463], [2.193, 9.15, 14.906], [4.232, 6.756, 23.033], [8.239, 3.255, 21.463], [3.286, 10.449, 15.837], [1.574, 1.507, 21.931], [4.639, 10.622, 14.409], [0.692, 8.525, 18.041], [9.697, 3.162, 17.541], [8.113, 6.576, 19.413], [0.46, 10.256, 21.65], [8.234, 6.758, 21.462], [1.786, 1.372, 19.772], [2.611, 1.806, 15.538], [7.002, 4.9, 19.914], [1.569, 8.506, 21.927], [8.326, 3.333, 19.308], [3.181, 3.393, 19.34], [9.834, 7.223, 18.545], [2.943, 1.512, 23.406], [5.641, 4.388, 13.501], [10.636, 8.501, 23.461], [3.253, 6.809, 19.339], [5.378, 8.507, 23.464], [9.435, 4.958, 19.422], [10.13, 0.982, 16.068], [8.197, 1.507, 23.424], [5.835, 1.571, 17.894], [4.233, 3.256, 23.035], [1.948, 10.294, 17.624], [2.982, 6.753, 21.444], [4.558, 5.32, 14.868], [1.57, 5.005, 21.928], [2.988, 10.268, 21.446], [2.13, 4.561, 15.926], [5.714, 10.26, 21.654], [0.302, 1.391, 17.975], [7.023, 4.395, 14.926], [2.939, 5.008, 23.402], [9.491, 3.252, 23.045], [0.454, 6.754, 21.645], [7.363, 8.552, 19.777], [8.194, 8.507, 23.419], [6.824, 5.007, 21.945], [10.636, 5.004, 23.463], [6.949, 1.556, 19.763], [2.986, 3.254, 21.445], [8.908, 9.546, 12.085], [2.94, 8.509, 23.396], [9.469, 1.635, 19.504], [8.245, 10.409, 19.404], [4.229, 5.104, 18.881], [9.488, 6.753, 23.044], [1.859, 8.563, 19.789], [8.193, 5.006, 23.419], [8.243, 10.264, 21.463], [6.037, 8.517, 17.513], [10.64, 1.504, 23.466], [2.092, 6.956, 17.643], [6.828, 1.508, 21.948], [0.823, 1.311, 12.997], [5.713, 3.257, 21.655], [6.823, 8.508, 21.946], [4.524, 10.449, 17.454], [5.74, 5.044, 16.813], [1.629, 6.591, 13.37], [10.413, 8.367, 16.19], [2.579, 0.795, 11.454], [9.871, 3.53, 13.754], [8.523, 2.787, 15.647], [9.962, 10.009, 18.5], [4.407, 8.463, 19.141], [2.496, 7.529, 11.576], [1.838, 2.95, 17.802], [0.407, 5.146, 17.73], [6.957, 4.974, 12.055], [5.54, 2.388, 13.414], [4.675, 7.817, 16.322], [6.598, 6.683, 18.096], [6.374, 1.615, 15.815], [10.587, 9.856, 14.385], [2.852, 6.743, 15.326], [4.065, 5.172, 12.125], [10.009, 5.888, 13.227]]}, "notes_on_the_results": {"known_limit": "Where our DFT code holds a lanthanide's 4f shell in the core, it uses pslibrary's PAW files with an added f projector. That projector was set by agreement with VASP, so a repeat in VASP isn't wholly independent. "}, "run_times": ["melt and quench of 2 cells with the learned potential PET-MAD, 64 runs (164 atoms): 2,072 to 5,028 s each on 4 vCPUs (AMD EPYC, Intel Xeon).", "r²SCAN relaxation in our DFT code, 128 runs (164 atoms): 156 to 1,005 s each on 16 vCPUs (AMD EPYC, Intel Xeon).", "HSE06 single point in our DFT code, 4 runs (164 atoms): 430 to 716 s each on 16 vCPUs (AMD EPYC, Intel Xeon)."]}